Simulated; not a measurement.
{"step": "cyclo[C(CC)CHCHCHCH]* → CHCHCHCHCCC*", "face": "Mo(110)", "about": "Part of a network of reactions for the thermal atomic layer deposition of Mo on itself. The slab was cut from the crystal at rev-vdW-DF2's lattice (a = 3.149 Å), and is 6.7 Å thick, with its lowest 50% of atoms held. In rev-vdW-DF2's tests of this slab with Cl, CO and an adatom, a finer k-mesh than the energies' moved an energy of adsorption by up to 0.03 eV (1.5%), a wider cell (where the site was the same) by 0.02 eV (0.8%), and more held layers by 0.02 eV (0.9%), where the percentages are of those energies' mean size. ", "method": "Plane-wave PAW DFT in our DFT code. rev-vdW-DF2 made the structures and vibrations, from starts that learned potentials proposed, and r²SCAN+rVV10, optB88-vdW and RPBE are single points on those structures. optB88-vdW is close kin to rev-vdW-DF2, so their agreement shows little, and RPBE has no dispersion, so it binds large fragments too weakly. A star marks what is adsorbed. Each fragment is alone in its cell on a clean face, where a film that grows is crowded and rough. Energies are electronic, with no zero-point energy unless they say so. The slab is Mo64, with its lowest 32 atoms held, in a cell of 1.12 nm² by 22.5 Å, with a dipole correction. Its k-mesh is 2×2 shifted for structures and 3×3 for energies, which are extrapolated from a Gaussian smearing of 0.2 eV. Each energy had a search for lower electronic states. rev-vdW-DF2's also tested for a magnet, and the other methods have spin only where it found one. Wavenumbers are with the slab held still, so by the reduced mass the stretch of a bond to one of its atoms is too low, by up to about half where that atom is much the lighter. Reactants and products are each at their lowest found, and apart, from runs that aren't among those timed here. Atoms count as bonded within 1.22 times the sum of their covalent radii plus 0.1 Å, and hollows of different stacking aren't told apart.", "search": "The learned potential PET-MAD began 18 scans and 40 guesses with the bonds half made, and refined the lowest, which it also tried at 24 other places. Another learned potential climbed from 32 copies of the lowest tops. DFT tried 3 of the lowest paths, and a lower one may exist. Moves between sites and conformers are taken to be faster than the step. One calculator jumped between all these structures, which is the likely cause of any warning on its trajectory's energy.", "known_errors": ["Against 15 barriers of small molecules on Ru, Rh, Ir and NiAl, derived from measurements (three are those of functionals that match molecular beams, one of them RPBE), the mean absolute error was 0.41 eV (46% of the mean size) in rev-vdW-DF2, 0.50 (55%) in r²SCAN+rVV10, 0.35 (39%) in optB88-vdW and 0.16 (18%) in RPBE. On average rev-vdW-DF2 put the 7 from the gas 0.56 eV (77%) too low, the 5 splittings on the surface 0.29 eV (31%) too low and the 3 recombinations 0.28 eV (22%) too high. In rev-vdW-DF2, 29 differences between them of over 0.2 eV (0.87 on average) were 58% off, and 86% had the right sign. So rev-vdW-DF2 missed our pass mark (0.2 eV and 25%, with differences under 50% off and 85% right in sign). RPBE met it. Trends between faces are barely tested. No measured case had a halogen, a precursor or a large ligand, or was on Mo or a silicide.", "A random 162 steps were searched again on PET-MAD alone, about three times as hard and from another seed. In rev-vdW-DF2 its top was over 0.1 eV lower (about 14% of a typical barrier) in 24, and that much higher in 11. Only 10 of the lower ones were converged saddles that lead to the products, and those were at most 0.5 eV lower.", "As a test of the program alone, VASP made r²SCAN+rVV10 single points on the same structures for 1099 steps of smaller fragments without spin. Its barriers differed from our DFT code's by a mean 0.004 eV (0.6% of their mean size), and by at most 0.03."], "outcome": "The top is a saddle that was converged on DFT's forces, with a negative curvature along its mode. DFT relaxations from its two sides gave the structures before and after it. Those could stop at 0.05 eV/Å, so either may be a shelf and no true minimum.", "top_above_the_reactants_eV": {"rev-vdW-DF2": 0.93, "r²SCAN+rVV10": 0.94, "optB88-vdW": 0.98, "RPBE": 0.97, "range": "0.05 eV, 5% of their mean size (0.05 eV without RPBE)"}, "reaction_energy_eV": {"rev-vdW-DF2": -0.13, "r²SCAN+rVV10": -0.21, "optB88-vdW": -0.09, "RPBE": -0.11, "range": "0.12 eV, 89% of their mean size (0.12 eV without RPBE)", "signs": "agree"}, "rates": {"about": "By transition-state theory, at kT/h over the highest in free energy of the top and the two sides, with no tunnelling, diffusion or count of equivalent paths. Where two fragments meet, a constant is per site, and is to be multiplied by both coverages. The adsorbate's atoms vibrate harmonically on a rigid slab, with imaginary modes and those under 50 cm⁻¹ raised to that, which understates the entropy of what is loosely bound.", "°C": [200, 300, 400], "forward": {"rev-vdW-DF2_zero_point_change_to_the_top_eV": -0.09, "rev-vdW-DF2_prefactor_over_the_top_at_300_°C_per_s": "1.1e+13", "log10_rate_constant_per_s": {"rev-vdW-DF2": [4.0, 5.6, 6.8], "r²SCAN+rVV10": [3.9, 5.6, 6.7], "optB88-vdW": [3.5, 5.3, 6.5], "RPBE": [3.6, 5.3, 6.5], "range": [0.5, 0.3, 0.3], "range_without_RPBE": [0.5, 0.3, 0.3]}}, "backward": {"rev-vdW-DF2_zero_point_change_to_the_top_eV": -0.03, "rev-vdW-DF2_prefactor_over_the_top_at_300_°C_per_s": "7.4e+12", "log10_rate_constant_per_s": {"rev-vdW-DF2": [1.8, 3.8, 5.2], "r²SCAN+rVV10": [0.9, 3.0, 4.5], "optB88-vdW": [1.7, 3.7, 5.1], "RPBE": [1.7, 3.7, 5.1], "range": [0.9, 0.8, 0.7], "range_without_RPBE": [0.9, 0.8, 0.7]}}}, "in_rev-vdW-DF2": {"apart": {"cyclo[C(CC)CHCHCHCH]*": "C to 3 Mo (×2); C to 1 Mo (×3); C to 2 Mo (×2)", "CHCHCHCHCCC*": "C to 3 Mo (×4); C to 1 Mo (×2); C to 2 Mo; H to 1 Mo"}, "along_the_path": {"before": {"eV_against_the_top_on_the_structures_mesh": -0.95, "parting_C3–C4_Å": 1.44, "bonded": "C to 3 Mo (×2); C to 1 Mo (×3); C to 2 Mo (×2)"}, "top": {"eV_against_the_top_on_the_structures_mesh": 0.0, "parting_C3–C4_Å": 2.0, "bonded": "C to 3 Mo (×3); C to 2 Mo (×2); C to 1 Mo (×2)"}, "after": {"eV_against_the_top_on_the_structures_mesh": -1.03, "parting_C3–C4_Å": 2.83, "bonded": "C to 3 Mo (×4); H to 1 Mo; C to 1 Mo (×2); C to 2 Mo"}}, "at_the_top": {"bonds_to_the_slab_Å": {"C1–Mo(s)": [2.03, 2.2, 2.23], "C2–Mo(s)": [2.29, 2.31, 2.32], "C3–Mo(s)": [2.14, 2.57], "C4–Mo(s)": [2.22, 2.37, 2.57], "C6–Mo(s)": [2.18], "C8–Mo(s)": [2.45, 2.55], "C10–Mo(s)": [2.32]}, "own_bonds_Å": {"C1–C2": 1.39, "C2–C3": 1.39, "C4–C6": 1.45, "C6–C8": 1.46, "C3–C10": 1.45, "C8–C10": 1.47}, "bader_charge_e": -2.25, "bader_charges_e": {"C1": -0.71, "C2": -0.47, "C3": -0.24, "C4": -0.46, "C6": -0.18, "C8": -0.21, "C10": -0.17}, "work_function_eV": {"clean": 4.84, "with_it": 4.32}, "d_band_centre_of_the_bonded_atoms_when_clean_eV": -0.21, "largest_move_of_a_slab_atom_Å": 0.17, "wavenumbers_cm-1": "450i 152 169 218 241 344 374 402 436 445 480 519 534 563 670 701 735 785 849 897 941 988 1048 1120 1141 1235 1285 1289 1476 2793 3046 3058 3072", "structure_Å": "C1 0.00 0.00 1.40; C2 -1.09 0.83 1.60; C3 -1.49 2.14 1.84; C4 -3.41 2.67 1.77; H5 -4.18 2.06 2.30; C6 -3.22 4.01 2.28; H7 -3.91 4.44 3.02; C8 -1.84 4.48 2.18; H9 -1.59 5.42 2.69; C10 -0.86 3.39 2.19; H11 -0.02 3.43 2.89; Mo(s) -1.53 -0.83 0.05; Mo(s) 0.36 1.76 0.08; Mo(s) 1.30 -0.88 0.11; Mo(s) -2.47 1.75 -0.02; Mo(s) -3.38 4.39 0.15; Mo(s) -5.14 1.81 0.07; Mo(s) -0.62 4.30 0.07"}}, "run_times": ["a search for a fragment's poses with the learned potential PET-MAD (75 atoms): 314 s on 16 vCPUs (AMD EPYC).", "a search for a step's saddles with the learned potential PET-MAD (75 atoms): 825 s on 16 vCPUs (AMD EPYC).", "rev-vdW-DF2 search for a saddle and its ends in our DFT code, with the learned potential PET-MAD choosing the steps (75 atoms): 817 s on 16 vCPUs (AMD EPYC).", "rev-vdW-DF2 relaxation of a slab in our DFT code (64 atoms): 29 s on 16 vCPUs (AMD EPYC).", "rev-vdW-DF2 single point on a slab in our DFT code, with a search for lower electronic states, 3 runs (64 to 75 atoms): 19 to 543 s each on 16 vCPUs (AMD EPYC, Intel Xeon).", "r²SCAN+rVV10 single point on a slab in our DFT code, with a search for lower electronic states, 2 runs (64 to 75 atoms): 123 to 167 s each on 16 vCPUs (AMD EPYC, Intel Xeon).", "optB88-vdW single point on a slab in our DFT code, with a search for lower electronic states, 2 runs (64 to 75 atoms): 37 to 250 s each on 16 vCPUs (AMD EPYC, Intel Xeon).", "RPBE single point on a slab in our DFT code, with a search for lower electronic states, 2 runs (64 to 75 atoms): 32 to 44 s each on 16 vCPUs (AMD EPYC).", "searches for saddles and their ends with a learned potential, and not DFT (75 atoms): 16 s on one shared H100.", "rev-vdW-DF2 force constants of an adsorbate by finite differences in our DFT code, 2 runs (75 atoms): 460 to 1,719 s each on 16 vCPUs (AMD EPYC, Intel Xeon)."]}